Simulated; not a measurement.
{"fragment": "SiH2I2", "formula": "SiH2I2", "covered_by": "Me-amd*, 4 in the cell, or 2.7 a nm²", "abbreviations": {"Me-amd": "N,N'-dimethylacetamidinate, C4H9N2"}, "face": "CoSi₂(111)", "about": "Part of a network of reactions for the thermal atomic layer deposition of CoSi2 on itself. The slab was cut from the crystal at rev-vdW-DF2's lattice (a = 5.349 Å), and is 10.7 Å thick, with its lowest 50% of atoms held and Si outermost. In rev-vdW-DF2 it had the lowest surface energy of 18 endings of 9 low-index faces that aren't polar, each in its smallest cell, at chemical potentials midway between those of the film's equilibria with its two neighbouring solids. In rev-vdW-DF2's tests of this slab with Cl, CO and an adatom, a finer k-mesh than the energies' moved an energy of adsorption by up to 0.02 eV (1.6%), a wider cell (where the site was the same) by 0.01 eV (1.2%), and more held layers by 0.09 eV (7.5%), where the percentages are of those energies' mean size.", "method": "Plane-wave PAW DFT in our DFT code. rev-vdW-DF2 made the structures and vibrations, from starts that learned potentials proposed, and r²SCAN+rVV10, optB88-vdW and RPBE are single points on those structures. optB88-vdW is close kin to rev-vdW-DF2, so their agreement shows little. RPBE has no dispersion, so it binds large fragments too weakly, to the slab and to each other. A star marks what is adsorbed. Energies are electronic, with no zero-point energy unless they say so. PET-MAD ran with D3 dispersion. The slab is Co48Si96, with its lowest 72 atoms held, in a cell of 1.49 nm² by 30 Å, with a dipole correction. Its k-mesh is 2×2 shifted for structures and 3×3 shifted for energies, which are extrapolated from a Gaussian smearing of 0.2 eV. Each energy had a search for lower electronic states. rev-vdW-DF2's also tested for a magnet, and the other methods have spin only where it found one. In a bond or a structure the slab's atoms are marked (s) and the layer's (l), and z is from the slab's highest atom under the layer alone. Atoms count as bonded within 1.22 times the sum of their covalent radii plus 0.1 Å, and hollows of different stacking aren't told apart. Wavenumbers are with the slab held still, so by the reduced mass the stretch of a bond to one of its atoms is too low, by up to about half where that atom is much the lighter. The layer is held still too, so the stretch of a heavy atom's bond to one of its light atoms can be several times too low. The layer's copies are spectators, and whatever the equation names is added to them. Every structure has that same count, which stay whole on the slab but are arranged anew, and its energy is taken against the layer alone, as its own search arranged it, which needn't be the lowest way. What is added can squeeze the spectators into the rest of a small cell, which can cost more than on a wide face at this coverage. Only a metal atom that is added, bare or in a complex, may bond to spectators, and not if one of its ligands is their like. Any other bond to one counts as another species, and so as another step. Whether such a layer would form, or last at a process's temperature, isn't tested here.", "the_layer_alone_in_rev-vdW-DF2": {"copies_by_their_bonds": {"N to 1 Co; N to 1 Si": 3, "N to 1 Co and 1 Si; N to 1 Si": 1}}, "known_errors": ["Against 9 binding energies of H, O and small molecules on Ru, Rh and Ir, derived from measurements, the mean absolute error was 0.33 eV (29% of the mean size) in rev-vdW-DF2, 0.49 (43%) in r²SCAN+rVV10, 0.33 (29%) in optB88-vdW and 0.29 (25%) in RPBE. In rev-vdW-DF2, all of them were too strong. RPBE's error is mostly that of NH₃ and two alkanes, which it binds too weakly or not at all. In rev-vdW-DF2, 7 differences between them of over 0.2 eV (0.61 on average) were 25% off, and 100% had the right sign. So rev-vdW-DF2 missed our pass mark (0.2 eV and 25%, with differences under 50% off and 85% right in sign). Trends between faces are barely tested. No measured case had a halogen, a precursor or a large ligand, or was on Mo or a compound.", "That check is of clean faces. Among spectators only two values were checked, water's binding among O on Ru and CO's barrier to burning among O on Rh (with 0.44 of a layer, against the measured 0.5), and the mean absolute error was 0.18 eV (20% of the mean size) in rev-vdW-DF2, 0.33 (37%) in r²SCAN+rVV10, 0.18 (21%) in optB88-vdW and 0.27 (30%) in RPBE. These are too few for a pass.", "A lower arrangement may exist. A fragment that is no step's reactant has seldom had such a start.", "Of 161 random states and tops on covered faces, a search twice as long from another seed found one lower by over 0.1 eV for 29 (18%), by 1.12 eV at most, and only a higher one for 25. It found one for 1 of the 2 that had none.", "In 14 random cases with no spin in the narrower cells, VASP's r²SCAN+rVV10 gave the saddles' heights over their two ends within 0.008 eV of this program's on average (1.0% of their mean size), and 0.04 eV at worst."], "search": "The learned potential PET-MAD relaxed 56 starts, and then 32 changes to the lowest. The starts brought the free molecule down onto the layer or into a hole in it, or took its poses from the clean face, so a lower form may lie behind a barrier. Another learned potential relaxed the lowest again. DFT relaxed 4 of the proposed structures.", "reaction": "SiH2I2(g) → SiH2I2*", "its_energy_eV": {"covered": {"rev-vdW-DF2": -0.71, "r²SCAN+rVV10": -0.71, "optB88-vdW": -0.88, "RPBE": 0.4, "range": "1.28 eV, 190% of their mean size (0.17 eV without RPBE)", "signs": "differ, but only by RPBE's"}, "clean": {"rev-vdW-DF2": -0.53, "r²SCAN+rVV10": -0.53, "optB88-vdW": -0.63, "RPBE": 0.24}}, "rise_from_the_clean_face_eV": {"rev-vdW-DF2": -0.18, "r²SCAN+rVV10": -0.18, "optB88-vdW": -0.25, "RPBE": 0.16, "range": "0.41 eV, 213% of their mean size (0.07 eV without RPBE)", "signs": "differ, but only by RPBE's"}, "in_rev-vdW-DF2": {"bonded": "no bond to the slab", "bonded_on_the_clean_face": "no bond to the slab", "bonds_to_the_slab_Å": "none, and the nearest contact is 3.32 Å", "own_bonds_Å": {"I1–Si2": 2.51, "Si2–H3": 1.5, "Si2–H4": 1.5, "Si2–I5": 2.52}, "bader_charge_e": -0.19, "bader_charges_e": {"I1": -0.52, "Si2": 1.92, "H3": -0.64, "H4": -0.64, "I5": -0.3}, "work_function_eV": {"the_layer_alone": 2.35, "with_it": 2.99}, "wavenumbers_cm-1": "9 20 26 43 48 63 70 252 327 402 612 716 891 2094 2126", "to_the_nearest_spectators_Å": ["I5–H(l) 2.99", "I5–H(l) 3.10", "I1–H(l) 3.39"], "structure_Å": "I1 0.00 0.00 6.20; Si2 2.28 0.50 5.28; H3 3.10 -0.72 5.59; H4 2.81 1.64 6.09; I5 2.34 0.99 2.81; H(l) 3.74 -1.64 3.01; H(l) 0.44 3.41 3.21; H(l) -1.44 0.48 3.16"}, "notes": ["Some of the clean face's values are from a cell of another width."], "run_times": ["a search for a fragment's layers with the learned potential PET-MAD (249 atoms): 7,604 s on 16 vCPUs (AMD EPYC).", "anneals by molecular dynamics, and relaxations with a learned potential, and not DFT (204 atoms): 134 s on one shared H100.", "relaxations with a learned potential, and not DFT, 2 runs (204 to 209 atoms): 2 to 3 s each on one shared H100.", "rev-vdW-DF2 relaxation of a slab in our DFT code, 8 runs (204 to 209 atoms): 253 to 642 s each on 16 vCPUs (AMD EPYC, Intel Xeon).", "rev-vdW-DF2 single point on a slab in our DFT code, with a search for lower electronic states, 2 runs (204 to 209 atoms): 356 to 492 s each on 32 vCPUs (AMD EPYC, Intel Xeon).", "a search for a fragment's poses with the learned potential PET-MAD (149 atoms): 952 s on 16 vCPUs (AMD EPYC).", "a search for a fragment's poses among spectators with the learned potential PET-MAD (209 atoms): 1,432 s on 16 vCPUs (Intel Xeon).", "r²SCAN+rVV10 single point on a slab in our DFT code, with a search for lower electronic states, 2 runs (204 to 209 atoms): 616 to 687 s each on 32 vCPUs (Intel Xeon).", "optB88-vdW single point on a slab in our DFT code, with a search for lower electronic states, 2 runs (204 to 209 atoms): 76 to 83 s each on 32 vCPUs (AMD EPYC).", "RPBE single point on a slab in our DFT code, with a search for lower electronic states, 2 runs (204 to 209 atoms): 55 to 142 s each on 32 vCPUs (AMD EPYC, Intel Xeon).", "rev-vdW-DF2 single point on a slab in our DFT code, with a search for lower electronic states (204 atoms): 116 s on 16 vCPUs (Intel Xeon).", "rev-vdW-DF2 force constants of an adsorbate by finite differences in our DFT code (209 atoms): 2,360 s on 16 vCPUs (Intel Xeon)."]}